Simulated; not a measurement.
{"fragment": "SiBrCl2", "formula": "SiBrCl2", "face": "ScSi(010)", "about": "Part of a network of reactions for the thermal atomic layer deposition of ScSi on itself. The slab was cut from the crystal at rev-vdW-DF2's lattice (a = 3.975, b = 9.870, c = 3.658 Å), and is 7.6 Å thick, with its lowest 50% of atoms held and Sc and Si outermost. In rev-vdW-DF2 it had the lowest surface energy of 26 endings of 9 low-index faces that aren't polar, each in its smallest cell, at chemical potentials midway between those of the film's equilibria with its two neighbouring solids. In rev-vdW-DF2's tests of this slab with Cl, CO and an adatom, a finer k-mesh than the energies' moved an energy of adsorption by up to 0.01 eV (0.6%), a wider cell (where the site was the same) by 0.007 eV (0.3%), and more held layers by 0.02 eV (1.1%), where the percentages are of those energies' mean size. Its low work function can bring the program's warning of density in the vacuum, but 7.5 Å more vacuum moved the energies of HN(CH₃)₂, CH₃ and Br by at most 0.001 eV (0.1% of their binding).", "method": "Plane-wave PAW DFT. rev-vdW-DF2 made the structures and vibrations, from starts that learned potentials proposed, and r²SCAN+rVV10, optB88-vdW and RPBE are single points on those structures. optB88-vdW is close kin to rev-vdW-DF2, so their agreement shows little, and RPBE has no dispersion, so it binds large fragments too weakly. A star marks what is adsorbed. Each fragment is alone in its cell on a clean face, where a film that grows is crowded and rough. Energies are electronic, with no zero-point energy unless they say so. The slab is Sc32Si32, with its lowest 32 atoms held, in a cell of 1.16 nm² by 25 Å, with a dipole correction. Its k-mesh is 2×2 shifted for structures and 3×3 for energies, which are extrapolated from a Gaussian smearing of 0.2 eV. Each energy had a search for lower electronic states. rev-vdW-DF2's also tested for a magnet, and the other methods have spin only where it found one. Free molecules and solids were relaxed in rev-vdW-DF2 too, in cells and meshes of their own, and each method has one cutoff for them and the slab. Atoms count as bonded within 1.22 times the sum of their covalent radii plus 0.1 Å, and hollows of different stacking aren't told apart. Wavenumbers are with the slab held still, so by the reduced mass the stretch of a bond to one of its atoms is too low, by up to about half where that atom is much the lighter.", "search": "The learned potential PET-MAD relaxed 112 starts, which were made by docking it at random sites. It then tried 64 changes to the lowest. Another learned potential relaxed 144 more starts. DFT relaxed 5 of the proposed structures.", "known_errors": ["Against 9 binding energies of H, O and small molecules on Ru, Rh and Ir, derived from measurements, the mean absolute error was 0.33 eV (29% of the mean size) in rev-vdW-DF2, 0.49 (43%) in r²SCAN+rVV10, 0.33 (29%) in optB88-vdW and 0.29 (25%) in RPBE. In rev-vdW-DF2, all of them were too strong. RPBE's error is mostly that of NH₃ and two alkanes, which it binds too weakly or not at all. In rev-vdW-DF2, 7 differences between them of over 0.2 eV (0.61 on average) were 25% off, and 100% had the right sign. So rev-vdW-DF2 missed our pass mark (0.2 eV and 25%, with differences under 50% off and 85% right in sign). Trends between faces are barely tested. No measured case had a halogen, a precursor or a large ligand, or was on Mo or a compound.", "A random 75 early fragments were searched again, about three times as hard and from another seed. In rev-vdW-DF2 that found a state over 0.1 eV lower (3% of a mean formation energy) in 6 of them, by at most 0.8 eV. The larger ones among them had had about 50 to 65 starts on PET-MAD, where later ones have 112."], "first_starts_that_became_something_else_on_PET-MAD": {"Br* + 2 Cl* + Si*": 43, "SiCl* + Br* + Cl*": 7, "SiCl2* + Br*": 1, "SiBr* + 2 Cl*": 1, "others": 1}, "formation_energy_eV": {"reaction": "2 HCl(g) + SiH4(g) + HBr(g) → SiBrCl2* + 3.5 H2(g)", "rev-vdW-DF2": -4.85, "r²SCAN+rVV10": -4.89, "optB88-vdW": -5.04, "RPBE": -3.68, "range": "1.36 eV, 29% of their mean size (0.19 eV without RPBE)", "signs": "agree"}, "in_rev-vdW-DF2": {"bonded": "Cl to 1 Sc; Si to 1 Sc; Br to 2 Sc", "bonds_to_the_slab_Å": {"Cl1–Sc(s)": [2.59], "Si2–Sc(s)": [2.71], "Br4–Sc(s)": [2.85, 2.91]}, "own_bonds_Å": {"Cl1–Si2": 2.28, "Si2–Cl3": 2.12, "Si2–Br4": 2.66}, "bader_charge_e": -1.09, "bader_charges_e": {"Cl1": -0.74, "Si2": 1.03, "Cl3": -0.73, "Br4": -0.64}, "work_function_eV": {"clean": 2.93, "with_it": 3.98}, "d_band_centre_of_the_bonded_atoms_when_clean_eV": 1.38, "largest_move_of_a_slab_atom_Å": 0.15, "wavenumbers_cm-1": "39 50 54 70 95 105 118 137 183 195 298 442", "poses_and_their_eV_above_it_on_the_structures_mesh": [["Cl to 1 Sc; Si to 1 Sc; Br to 2 Sc", 0.0], ["Si to 1 Sc; Cl to 1 Sc; Br to 2 Sc", 0.0], ["Cl to 2 Sc; Si to 1 Sc; Br to 1 Sc", 0.07]], "structure_Å": "Cl1 0.00 0.00 2.64; Si2 1.00 2.02 2.25; Cl3 1.46 2.48 4.27; Br4 -1.34 3.28 2.38; Sc(s) 0.12 -0.60 0.11; Sc(s) 2.58 2.08 0.04; Sc(s) -0.36 4.68 0.10; Sc(s) -2.73 2.12 0.10"}, "doubts": ["Some of these results are doubtful; see the notes after them."], "notes_on_the_results": {"doubts": ["In DFT 2 of its 5 starts didn't stay whole, and the lowest of those became SiBrCl* + Cl*, so this minimum may be a high and short-lived one, whose energy is no guide to how strongly the face binds it."]}, "run_times": ["a search for a fragment's poses with the learned potential PET-MAD (68 atoms): 362 s on 16 vCPUs (AMD EPYC).", "relaxations with a learned potential, and not DFT (68 atoms): 21 s on one shared H100.", "rev-vdW-DF2 relaxation of a slab, 6 runs (64 to 68 atoms): 53 to 413 s each on 16 vCPUs (AMD EPYC, Intel Xeon).", "rev-vdW-DF2 single point on a slab, with a search for lower electronic states, 4 runs (64 to 68 atoms): 26 to 431 s each on 16 vCPUs (AMD EPYC, Intel Xeon).", "r²SCAN+rVV10 single point on a slab, with a search for lower electronic states, 2 runs (64 to 68 atoms): 99 to 257 s each on 16 vCPUs (AMD EPYC, Intel Xeon).", "optB88-vdW single point on a slab, with a search for lower electronic states, 2 runs (64 to 68 atoms): 34 to 48 s each on 16 vCPUs (AMD EPYC, Intel Xeon).", "RPBE single point on a slab, with a search for lower electronic states, 2 runs (64 to 68 atoms): 43 to 48 s each on 16 vCPUs (AMD EPYC, Intel Xeon).", "rev-vdW-DF2 force constants of an adsorbate by finite differences in the DFT code (68 atoms): 267 s on 16 vCPUs (AMD EPYC)."]}